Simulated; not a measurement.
{"formula": "BaSnO3", "space_group": "Pm-3m", "property": "Bader charges", "method": {"name": "r²SCAN, with Bader's analysis of the density", "program": "our DFT code", "known_error": "In our tests on over 100 crystals, our DFT code's and VASP's mean charges of an element differed by 0.01 e in the median, and by about 0.3 e at most, in perchlorates, where our DFT code's match a calculation with all the electrons."}, "notes": ["A Bader charge is not an oxidation state: in a salt it's usually smaller, and in an alloy it also counts how the atoms share the space.", "Our own script averages the atoms' charges, and gives any maximum of the density on a bond between two like atoms of a non-metal or metalloid to those atoms.", "The values leave out spin–orbit coupling.", "The remaining notes are on the crystal's structure and ground state.", "The gap of an oxide of Zn, Cd, In or tetravalent Sn in r²SCAN is often half the real one."], "structure": {"cell": {"a": 4.131}, "sites": [["Ba", "1a", 0, 0, 0], ["Sn", "1b", 0.5, 0.5, 0.5], ["O", "3c", 0, 0.5, 0.5]], "relaxed_in": "r²SCAN", "starting_structure": "a calculated one from the Open Quantum Materials Database"}, "values": {"mean_charges_e": {"Ba": 1.58, "Sn": 2.59, "O": -1.39}, "mean_basin_volumes_Å3": {"Ba": 21.6, "Sn": 9.5, "O": 13.1}}, "ground_state": {"method": "r²SCAN", "program": "our DFT code", "energy_above_hull_meV_per_atom": 0, "magnetic_order": "none"}, "notes_on_the_results": {"notes": ["The remaining notes are on the crystal's structure and ground state.", "The crystal's relaxation began in space group Pnma with 20 atoms in the primitive cell, and ended within 0.03 Å of the higher symmetry of space group Pm-3m."]}, "run_times": {"this_property": ["Our DFT code, r²SCAN single point with Bader charges (5 atoms, 9×9×9 k-mesh): 4 s on 4 vCPUs (AMD EPYC)."]}}